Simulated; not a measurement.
{"formula": "NaCr2PaO8", "space_group": "I-4m2", "property": "orbital make-up of the electronic states", "method": {"name": "r²SCAN, with Löwdin's projections of the states", "program": "our DFT code", "known_error": "In our tests on 61 crystals, our DFT code and VASP agreed within 0.05 eV on a centre and 1 point on a share nine times in ten, but another choice of orbitals often changes a share by 10 to 60% of itself, and typically moves a centre by 0.1 eV, or by 0.3 for an early metal's d and 0.7 for a metal's p."}, "notes": ["Our DFT code projects the states on free atoms' orbitals, made orthogonal by Löwdin's method, and our own script averages over energy, so counts and shares are approximate.", "A shell's centre is the mean energy of the middle 80% of its filled states, over all its element's atoms, and its marks are the means around their 10% and 90% points. Its count includes its share of the bonds, so a formally empty shell has one too.", "What a shell has below the lowest energy that is counted, as in the 2s bands of N, O and F, is left out, so its count can be short.", "Energies are from the valence-band top, and states are counted down to −12 eV. A shell may have gaps between its marks, so its centre is a mean and needn't be a level. Weight in a distant band can pull a mark far out, and the centre too.", "In reality the 5f states of Pa are much changed by spin–orbit coupling and by correlation, which are left out, so their figures are only a rough guide.", "The shares of the highest filled and the lowest empty state are means over any states that are degenerate with them. Those within 0.3 eV can differ, since a flatter band nearby can outweigh that state.", "The rest of the states lies in shells that aren't named, such as most elements' outer s, or in no orbital, as between the atoms. Most metals' empty p shells aren't projected on, so their neighbours' counts and shares take in part of that weight.", "The d shell of Pa is wide enough to take in part of the neighbours' states, so its weight in the filled states can be too high.", "The remaining notes are on the crystal's structure and ground state.", "Few compounds of Pa have been made, so a missing competing phase is likelier than usual.", "r²SCAN can choose the wrong magnetic order, or give one to a crystal that really has none."], "caution": "The crystal's structure or ground state is in some doubt; see the notes after the results.", "structure": {"cell": {"a": 7.011, "c": 6.388}, "sites": [["Na", "2a", 0, 0, 0], ["Cr", "2b", 0, 0, 0.5], ["Cr", "2c", 0, 0.5, 0.25], ["Pa", "2d", 0, 0.5, 0.75], ["O", "8i", 0.2033, 0, 0.3394], ["O", "8i", 0.3192, 0, 0.9124]], "relaxed_in": "r²SCAN", "starting_structure": "a calculated one from the Alexandria database"}, "values": {"filled_shells": {"Cr 3d": {"electrons_per_atom": 3.9, "centre_eV": -4.9, "lower_mark_eV": -6.3, "upper_mark_eV": -0.9}, "Pa 6d": {"electrons_per_atom": 1.6, "centre_eV": -4.9, "lower_mark_eV": -6.3, "upper_mark_eV": -2.6}, "Pa 5f": {"electrons_per_atom": 1.5, "centre_eV": -3.46, "lower_mark_eV": -5.0, "upper_mark_eV": -0.8}, "O 2p": {"electrons_per_atom": 4.7, "centre_eV": -3.98, "lower_mark_eV": -6.0, "upper_mark_eV": -2.3}}, "shares_within_0.3_eV_of_the_valence_band_top_percent": {"Cr 3d": 51, "O 2p": 34, "Pa 5f": 9, "Pa 6d": 4, "the rest": 3}, "shares_within_0.3_eV_of_the_conduction_band_bottom_percent": {"Cr 3d": 52, "O 2p": 33, "Pa 5f": 9, "Pa 6d": 1, "the rest": 5}, "shares_of_the_highest_filled_state_percent": {"Cr 3d": 49, "O 2p": 35, "Pa 5f": 12, "the rest": 4}, "shares_of_the_lowest_empty_state_percent": {"Cr 3d": 56, "O 2p": 27, "Pa 5f": 7, "Pa 6d": 3, "the rest": 6}}, "ground_state": {"method": "r²SCAN", "program": "our DFT code", "energy_above_hull_meV_per_atom": 76, "magnetic_order": "antiferromagnetic"}, "notes_on_the_results": {"notes": ["The remaining notes are on the crystal's structure and ground state.", "Without a U, the gap in r²SCAN of a compound with moments on an open d shell can be several times too narrow."]}, "run_times": {"this_property": ["Our DFT code, r²SCAN single point with density of states (24 atoms, 80 k-points, 576-point k-mesh for the density of states, spin-polarised): 83 s on 16 vCPUs (Intel Xeon)."]}}